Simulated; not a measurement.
{"formula": "Ba2ScBi2", "space_group": "Ibam", "property": "Bader charges", "method": {"name": "r²SCAN+rVV10, with Bader's analysis of the density", "program": "our DFT code", "known_error": "In our tests on over 100 crystals, our DFT code's and VASP's mean charges of an element differed by 0.01 e in the median, and by about 0.3 e at most, in perchlorates, where our DFT code's match a calculation with all the electrons."}, "notes": ["A Bader charge is not an oxidation state: in a salt it's usually smaller, and in an alloy it also counts how the atoms share the space.", "Our own script averages the atoms' charges, and gives any maximum of the density on a bond between two like atoms of a non-metal or metalloid to those atoms.", "Electrons between the atoms, as in an electride, count as an atom's unless the density has a maximum there.", "The values leave out spin–orbit coupling.", "The remaining notes are on the crystal's structure and ground state.", "r²SCAN+rVV10 can give a metal moments that are too large, or that the real one lacks, and can choose the wrong order."], "caution": "The crystal's structure or ground state is in some doubt; see the notes after the results.", "values": {"mean_charges_e": {"Ba": 1.24, "Sc": 1.28, "Bi": -1.88}, "mean_basin_volumes_Å3": {"Ba": 32.9, "Sc": 15.1, "Bi": 59.2}}, "structure": {"cell": {"a": 7.707, "b": 14.613, "c": 7.085}, "sites": [["Ba", "8j", 0.1814, 0.3553, 0], ["Sc", "4a", 0, 0, 0.25], ["Bi", "8j", 0.2203, 0.1131, 0]], "relaxed_in": "r²SCAN+rVV10", "starting_structure": "a calculated one from the Alexandria database"}, "ground_state": {"method": "r²SCAN+rVV10", "program": "our DFT code", "energy_above_hull_meV_per_atom": 38, "magnetic_order": "antiferromagnetic", "kind_of_order_is_decided_in_this_method": false}, "notes_on_the_results": {"notes": ["The remaining notes are on the crystal's structure and ground state.", "The magnetic order is undecided, since the lowest states are too close to rank with confidence."]}, "run_times": {"this_property": ["Our DFT code, r²SCAN+rVV10 single point with Bader charges (20 atoms, 120 k-points, spin-polarised): 84 s on 16 vCPUs (AMD EPYC)."]}}